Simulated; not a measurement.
{"formula": "Ba2Ir3SbO12", "space_group": "C2", "property": "Mössbauer parameters", "of": {"nucleus": "193Ir"}, "method": {"name": "r²SCAN", "program": "dft", "known_error": "These runs use the DFT code's usual PAW data, as the ground state did."}, "notes": ["The hyperfine field rests on the calculated magnetic order, leaves out its orbital and dipolar parts, which can be as large, and isn't given as a value. It has hardly been tested at this nucleus, and may be several times off.", "Spin–orbit coupling is left out, which can move the gradients at and beside Ir and Sb. In our tests it moved some heavy elements' by next to nothing, and Bi's in Bi₂Se₃ by over half.", "The gradients are those of the magnetic state, whose order, uneven filling of the orbitals or slight distortion can give a site a gradient or an asymmetry that the structure's symmetry forbids.", "The gradient at Ir depends on how its open d shell is filled, which spin–orbit coupling, left out here, can change. In our tests on four salts of Fe with nearly degenerate d orbitals, the splittings were mostly 1.6 to 3 times too large.", "Where the asymmetry is near 1, the signs and Vzz's axis say little.", "The remaining notes are on the crystal's structure and ground state.", "A non-collinear magnetic order, of which none was calculated, may be lower.", "The magnetic orders were compared without spin–orbit coupling, which is strong on Ir, and can change which is lowest.", "r²SCAN can choose the wrong magnetic order, or give one to a crystal that really has none."], "caution": "The crystal's structure or ground state is in some doubt; see the notes after the results.", "values": {"sites": {"Ir1": {"isomer_shift_mm_per_s": -0.04, "quadrupole_splitting_mm_per_s": 5.24, "Vzz_1e21_V_per_m2": 30.1, "asymmetry": 0.91, "Vzz_axis": "at 71° to its shortest bond (to O)", "contact_hyperfine_field_T": null}, "Ir2": {"isomer_shift_mm_per_s": 0.08, "quadrupole_splitting_mm_per_s": -5.03, "Vzz_1e21_V_per_m2": -31.2, "asymmetry": 0.52, "Vzz_axis": "at 58° to its shortest bond (to O)", "contact_hyperfine_field_T": null}}, "mean_isomer_shift_mm_per_s": 0.04}, "structure": {"cell": {"a": 12.219, "b": 7.078, "c": 7.194, "beta": 125.01}, "sites": [["Ba", "4c", 0.1151, 0, 0.3612], ["Ir", "2a", 0, 0.4411, 0], ["Ir", "4c", 0.2482, 0.6871, 0.9985], ["Sb", "2b", 0, 0.4426, 0.5], ["O", "4c", 0.0837, 0.4238, 0.3291], ["O", "4c", 0.1171, 0.6477, 0.0585], ["O", "4c", 0.1181, 0.229, 0.0616], ["O", "4c", 0.1224, 0.2279, 0.6736], ["O", "4c", 0.1312, 0.6448, 0.6685], ["O", "4c", 0.1746, 0.9381, 0.9226]], "relaxed_in": "r²SCAN", "starting_structure": "a calculated one from the Alexandria database"}, "ground_state": {"method": "r²SCAN", "program": "dft", "energy_above_hull_meV_per_atom": 72, "magnetic_order": "antiferromagnetic"}, "notes_on_the_results": {"notes": ["The parameters are for atoms at rest. Velocities are for the γ ray of 73 keV. The splitting has the sign of eQVzz, for the ground level's tabulated quadrupole moment Q of +751 mb (Stone, IAEA, INDC(NDS)-0833, 2021). A site's number counts its element's sites in the structure's order.", "At Ir1 the calculation gives a contact hyperfine field of size 55.5 T.", "At Ir2 the calculation gives a contact hyperfine field of size 54.3 T.", "By Löwdin's projections in the DFT code, Ir1's d orbitals hold 6.75 electrons, and dxy + dx²−y² − (dxz + dyz)/2 − dz² is +0.32, with z along the axis of Vzz; Ir2's d orbitals hold 6.73 electrons, and dxy + dx²−y² − (dxz + dyz)/2 − dz² is −0.53, with z along the axis of Vzz. These counts move charge from anions to cations, so they compare only between sites with like neighbours, and to about 0.03 electron. A positive imbalance makes Vzz more positive, but uneven p orbitals, which aren't counted, often outweigh it.", "The isomer shift is against Ir metal, from the density at the nucleus by a straight line that is fitted to the measured shifts of 7 sites. So few sites make the known error itself unsure, and five of them are complex ions, which we calculated in salts of our own choice.", "The remaining notes are on the crystal's structure and ground state.", "The crystal's relaxation began in space group R-3m with 18 atoms in the primitive cell, and didn't keep that symmetry.", "Without a U, the gap in r²SCAN of a compound with moments on an open d shell can be several times too narrow.", "By the formula's charges, its Ir has four 5d electrons, and in an octahedron spin–orbit coupling usually leaves such an ion with no moment (J = 0). So the real crystal may well have no moments on Ir, and no order of them. In our tests K₂OsBr₆ and Ba₂YIrO₆ kept their moments even with the coupling, though both are really non-magnetic (Warzanowski et al., doi:10.1103/PhysRevB.108.125120, 2023; and Hammerath et al., arXiv:1707.06027, 2017).", "We don't give the band gap with spin–orbit coupling, which is in doubt."]}, "run_times": {"this_property": ["r²SCAN single point with electric field gradients (36 atoms, 81 k-points, spin-polarised): 62 s on 16 vCPUs (Intel Xeon).", "r²SCAN single point (36 atoms, 81 k-points, spin-polarised): 99 s on 16 vCPUs (AMD EPYC).", "Together these used 43 vCPU-minutes."]}}